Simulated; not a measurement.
{"series": "Ions by the loss of O from OsO3Fₙ, in the gas", "what_changes": "the number of F ligands, n", "about": "These values are gathered from the members' own records, and the series may have further members that aren't given here. A pair of members is compared in the methods that have both. The methods disagree on it if two put it in opposite orders, each by more than any stated margin, and it's otherwise too close to tell if one is within that margin. Signs are counted likewise. A percentage is null where the mean size is within the margin. Agreement between methods doesn't show that they're right.", "quantities": [{"quantity": "the threshold at 0 K of dissociative attachment, with the electron on what is lost, in eV", "methods_and_checks": ["A threshold is the least energy that an electron has to bring for the parts at rest, with no barrier or resonance calculated, and a negative one means that the step gives out energy. Single points in PySCF, in a triple-zeta basis with diffuse functions (quadruple zeta for CCSD(T)), on ωB97X-D3(BJ) structures, with a shared spin–orbit shift and, unless the value is vertical, zero-point energy. A member may never have been made. Each ion has the lowest form that any start reached. Other isomers weren't searched for, and may lie lower. Thresholds of attachment aren't checked against measurements."], "members": [{"member": "e⁻ + OsO3 → OsO2 + O⁻", "ωB97M-V": 4.51, "PBE0-D3(BJ)": 4.64, "r²SCAN-D4": 4.89, "B2GP-PLYP-D3(BJ)": 5.02, "CCSD(T)": 4.81}, {"member": "e⁻ + OsO3F → OsO2F + O⁻", "ωB97M-V": 2.07, "PBE0-D3(BJ)": 2.46, "r²SCAN-D4": 2.83, "B2GP-PLYP-D3(BJ)": 2.45, "CCSD(T)": 2.38}, {"member": "e⁻ + OsO3F2 → OsO2F2 + O⁻", "note": "ωB97M-V is 0.67 eV from CCSD(T) for this value, so the main value is unsure. CCSD(T) is unsure, since its triples move it by 0.79 eV for this value.", "ωB97M-V": 1.57, "PBE0-D3(BJ)": 2.05, "r²SCAN-D4": 2.65, "B2GP-PLYP-D3(BJ)": 2.6, "CCSD(T)": 2.24}], "agreement": {"margin": 0.05, "all methods": {"on_each_member's_sign": {"agree": 3, "disagree": 0}, "on_each_pair's_order": {"agree": 2, "disagree": 1}}, "PBE0-D3(BJ) against ωB97M-V": {"on_each_member's_sign": {"agree": 3, "disagree": 0}, "on_each_pair's_order": {"agree": 3, "disagree": 0}, "mean_difference": 0.333, "mean_absolute_difference_as_percent_of_the_mean_size": 12.3, "mean_absolute_difference_in_changes_between_members_as_percent_of_their_mean_size": 11.9}, "r²SCAN-D4 against ωB97M-V": {"on_each_member's_sign": {"agree": 3, "disagree": 0}, "on_each_pair's_order": {"agree": 3, "disagree": 0}, "mean_difference": 0.74, "mean_absolute_difference_as_percent_of_the_mean_size": 27.2, "mean_absolute_difference_in_changes_between_members_as_percent_of_their_mean_size": 23.8}, "B2GP-PLYP-D3(BJ) against ωB97M-V": {"on_each_member's_sign": {"agree": 3, "disagree": 0}, "on_each_pair's_order": {"agree": 2, "disagree": 1}, "mean_difference": 0.64, "mean_absolute_difference_as_percent_of_the_mean_size": 23.6, "mean_absolute_difference_in_changes_between_members_as_percent_of_their_mean_size": 22.1}, "CCSD(T) against ωB97M-V": {"on_each_member's_sign": {"agree": 3, "disagree": 0}, "on_each_pair's_order": {"agree": 3, "disagree": 0}, "mean_difference": 0.427, "mean_absolute_difference_as_percent_of_the_mean_size": 15.7, "mean_absolute_difference_in_changes_between_members_as_percent_of_their_mean_size": 12.6}}}, {"quantity": "the threshold at 0 K of dissociative ionisation, in eV", "methods_and_checks": ["A threshold is the least energy that an electron has to bring for the parts at rest, with no barrier or resonance calculated, and a negative one means that the step gives out energy. Single points in PySCF, in a triple-zeta basis with diffuse functions (quadruple zeta for CCSD(T)), on ωB97X-D3(BJ) structures, with a shared spin–orbit shift and, unless the value is vertical, zero-point energy. A member may never have been made. Each ion has the lowest form that any start reached. Other isomers weren't searched for, and may lie lower. The check that follows covers only the members that are marked as within it. On 16 measured thresholds of dissociative ionisation (of halomethanes, three hydrides and three carbonyls), ωB97M-V is off by a mean of 0.25 eV (2.1%), which passes the limit of 3% that was set beforehand, as do its trends."], "members": [{"member": "e⁻ + OsO3 → OsO2⁺ + O + 2 e⁻", "note": "In ωB97M-V, OsO2⁺ is a mixture of spins (⟨S²⟩ is 0.90, against 0.75 for a pure doublet), and no energy is corrected for that.", "ωB97M-V": 15.97, "PBE0-D3(BJ)": 15.96, "r²SCAN-D4": 16.23, "B2GP-PLYP-D3(BJ)": 16.17, "CCSD(T)": 16.06}, {"member": "e⁻ + OsO3F → OsO2F⁺ + O + 2 e⁻", "ωB97M-V": 13.85, "PBE0-D3(BJ)": 14.11, "r²SCAN-D4": 14.47, "B2GP-PLYP-D3(BJ)": 13.84, "CCSD(T)": 13.88}, {"member": "e⁻ + OsO3F2 → OsO2F2⁺ + O + 2 e⁻", "note": "ωB97M-V is 0.44 eV from CCSD(T) for this value, so the main value is unsure. CCSD(T) is unsure, since its triples move it by 0.68 eV for this value.", "ωB97M-V": 13.65, "PBE0-D3(BJ)": 13.8, "r²SCAN-D4": 14.23, "B2GP-PLYP-D3(BJ)": 14.27, "CCSD(T)": 14.09}], "agreement": {"margin": 0.05, "all methods": {"on_each_member's_sign": {"agree": 3, "disagree": 0}, "on_each_pair's_order": {"agree": 2, "disagree": 1}}, "PBE0-D3(BJ) against ωB97M-V": {"on_each_member's_sign": {"agree": 3, "disagree": 0}, "on_each_pair's_order": {"agree": 3, "disagree": 0}, "mean_difference": 0.133, "mean_absolute_difference_as_percent_of_the_mean_size": 1.0, "mean_absolute_difference_in_changes_between_members_as_percent_of_their_mean_size": 11.6}, "r²SCAN-D4 against ωB97M-V": {"on_each_member's_sign": {"agree": 3, "disagree": 0}, "on_each_pair's_order": {"agree": 3, "disagree": 0}, "mean_difference": 0.487, "mean_absolute_difference_as_percent_of_the_mean_size": 3.4, "mean_absolute_difference_in_changes_between_members_as_percent_of_their_mean_size": 15.5}, "B2GP-PLYP-D3(BJ) against ωB97M-V": {"on_each_member's_sign": {"agree": 3, "disagree": 0}, "on_each_pair's_order": {"agree": 2, "disagree": 1}, "mean_difference": 0.27, "mean_absolute_difference_as_percent_of_the_mean_size": 1.9, "mean_absolute_difference_in_changes_between_members_as_percent_of_their_mean_size": 27.2}, "CCSD(T) against ωB97M-V": {"on_each_member's_sign": {"agree": 3, "disagree": 0}, "on_each_pair's_order": {"agree": 2, "disagree": 1}, "mean_difference": 0.187, "mean_absolute_difference_as_percent_of_the_mean_size": 1.3, "mean_absolute_difference_in_changes_between_members_as_percent_of_their_mean_size": 17.7}}}, {"quantity": "the threshold at 0 K of dissociative attachment, with the electron on what remains, in eV", "methods_and_checks": ["A threshold is the least energy that an electron has to bring for the parts at rest, with no barrier or resonance calculated, and a negative one means that the step gives out energy. Single points in PySCF, in a triple-zeta basis with diffuse functions (quadruple zeta for CCSD(T)), on ωB97X-D3(BJ) structures, with a shared spin–orbit shift and, unless the value is vertical, zero-point energy. A member may never have been made. Each ion has the lowest form that any start reached. Other isomers weren't searched for, and may lie lower. Thresholds of attachment aren't checked against measurements."], "members": [{"member": "e⁻ + OsO3 → OsO2⁻ + O", "note": "CCSD(T) is unsure, since its triples move it by 0.64 eV for this value.", "ωB97M-V": 3.0, "PBE0-D3(BJ)": 3.21, "r²SCAN-D4": 3.7, "B2GP-PLYP-D3(BJ)": 3.58, "CCSD(T)": 3.3}, {"member": "e⁻ + OsO3F → OsO2F⁻ + O", "note": "CCSD(T) is unsure, since its triples move it by 0.68 eV for this value.", "ωB97M-V": 0.9, "PBE0-D3(BJ)": 1.35, "r²SCAN-D4": 2.03, "B2GP-PLYP-D3(BJ)": 1.37, "CCSD(T)": 1.18}, {"member": "e⁻ + OsO3F2 → OsO2F2⁻ + O", "note": "ωB97M-V is 0.56 eV from CCSD(T) for this value, so the main value is unsure. CCSD(T) is unsure, since its triples move it by 0.97 eV for this value.", "ωB97M-V": 0.0, "PBE0-D3(BJ)": 0.47, "r²SCAN-D4": 1.19, "B2GP-PLYP-D3(BJ)": 1.08, "CCSD(T)": 0.56}], "agreement": {"margin": 0.05, "all methods": {"on_each_member's_sign": {"agree": 2, "disagree": 0, "too_close_to_tell": 1}, "on_each_pair's_order": {"agree": 3, "disagree": 0}}, "PBE0-D3(BJ) against ωB97M-V": {"on_each_member's_sign": {"agree": 2, "disagree": 0, "too_close_to_tell": 1}, "on_each_pair's_order": {"agree": 3, "disagree": 0}, "mean_difference": 0.377, "mean_absolute_difference_as_percent_of_the_mean_size": 29.0, "mean_absolute_difference_in_changes_between_members_as_percent_of_their_mean_size": 8.7}, "r²SCAN-D4 against ωB97M-V": {"on_each_member's_sign": {"agree": 2, "disagree": 0, "too_close_to_tell": 1}, "on_each_pair's_order": {"agree": 3, "disagree": 0}, "mean_difference": 1.01, "mean_absolute_difference_as_percent_of_the_mean_size": 77.4, "mean_absolute_difference_in_changes_between_members_as_percent_of_their_mean_size": 16.3}, "B2GP-PLYP-D3(BJ) against ωB97M-V": {"on_each_member's_sign": {"agree": 2, "disagree": 0, "too_close_to_tell": 1}, "on_each_pair's_order": {"agree": 3, "disagree": 0}, "mean_difference": 0.71, "mean_absolute_difference_as_percent_of_the_mean_size": 54.6, "mean_absolute_difference_in_changes_between_members_as_percent_of_their_mean_size": 20.3}, "CCSD(T) against ωB97M-V": {"on_each_member's_sign": {"agree": 2, "disagree": 0, "too_close_to_tell": 1}, "on_each_pair's_order": {"agree": 3, "disagree": 0}, "mean_difference": 0.38, "mean_absolute_difference_as_percent_of_the_mean_size": 29.2, "mean_absolute_difference_in_changes_between_members_as_percent_of_their_mean_size": 9.3}}}]}